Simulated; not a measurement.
{"formula": "Sr2GaAl7", "space_group": "P-4m2", "property": "optical response and colour of a metal", "method": {"name": "r²SCAN", "program": "dft", "known_error": "In our tests on 21 metals, its reflectance near 633 nm missed the measured one by 4 percentage points in the median, but by 19 to 28 in copper, TiN and AuAl₂, and in an earlier test by 38 in VN."}, "notes": ["The spectrum is that of independent particles, without local fields or spin–orbit coupling. The free electrons' damping isn't calculated, but taken as 0.1 eV. The transitions between bands are smeared by 0.1 eV, and their lifetimes, which would smooth peaks and dips, are left out.", "A reflectance is a flat surface's at normal incidence, and the colour is that of its mirror reflection in daylight. They and ε are means over polarisations. The film is free-standing and has that mean ε, and the sunlight is AM1.5G. The sphere is far smaller than the wavelength, and a value for a range is a mean over photon energy.", "The lowest plasmon is taken as the first energy at which ε₁ rises through zero with an ε₂ under 2, or under 5 if that zero is sharp. The strongest peak of energy loss can lie far higher. Over 8 eV ε₁ often grazes zero, so the plasmon can be many eV wide, and another zero could have counted. Its energy hasn't been tested against measurement."], "values": {"unscreened_plasma_energy_of_free_electrons_eV": 4.25, "least_unscreened_plasma_energy_over_polarisations_eV": 2.1, "polarisation_of_plasmon_and_onset": "across c", "lowest_plasmon_eV": 12.84, "interband_onset_eV": null, "reflectance_percent": {"450 nm": 65, "550 nm": 60, "633 nm": 59, "650 nm": 59}, "permittivity_at_633_nm": {"ε1": 5.5, "ε2": 33}, "interband_ε2": {"0.5 eV": 23, "0.75 eV": 23, "1 eV": 19, "1.25 eV": 18, "1.5 eV": 21, "2 eV": 33, "3 eV": 22, "5 eV": 3.8}, "colour_CIELAB": {"L*": 82, "a*": 1, "b*": -4, "C*": 5}, "sunlight_absorbed_by_an_opaque_piece_percent": 39, "daylight_through_a_10_nm_film_percent": 13, "width_of_hyperbolic_range_eV": 0.33, "absorption_of_a_small_sphere_in_water_um2_per_um3": {"400 to 700 nm": 8.6, "700 to 1350 nm": 4.6}, "mean_interband_ε2_from_800_to_2500_nm": 20}, "structure": {"cell": {"a": 4.457, "c": 11.13}, "sites": [["Sr", "2g", 0, 0.5, 0.247], ["Ga", "1a", 0, 0, 0], ["Al", "1b", 0.5, 0.5, 0], ["Al", "1c", 0.5, 0.5, 0.5], ["Al", "1d", 0, 0, 0.5], ["Al", "2g", 0, 0.5, 0.6346], ["Al", "2g", 0, 0.5, 0.8697]], "relaxed_in": "r²SCAN", "starting_structure": "a calculated one from the Alexandria database"}, "ground_state": {"method": "r²SCAN", "program": "dft", "energy_above_hull_meV_per_atom": 23, "magnetic_order": "none"}, "notes_on_the_results": {"notes": ["The free electrons' plasma energy is 4.25 eV (5.0 across c and 2.1 along c). The plasmon is given for light polarised across c, where the crystal conducts best. That polarisation's ε₁ first rises through zero at 1.34 eV, but with an ε₂ of 18 that is too damped to count as a plasmon. The lowest zero that is sharp, or has little loss, is the plasmon at 12.84 eV.", "Up to 8 eV, the mean ε₂ of the transitions between bands has a local peak of 33 at 1.9 eV. For light polarised across c, the ε₂ of the transitions between bands is already over 1 at 0.3 eV, the lowest energy that is looked at, so no onset is given. A clear window, in which it stays under 1 just above the plasmon, is looked for only where the plasmon lies under 5 eV.", "Between 0.5 and 5 eV, a small sphere of it in water absorbs with its most prominent peak at 1.36 eV, where its cross-section for each volume is 5.9 μm² per μm³ and ε is 1.1 + 18i for the polarisation that absorbs most. By 5 eV that cross-section has risen further, to 96. The sphere's plasmon needs ε₁ near −3.5 and a small ε₂.", "From 0.55 eV to 0.88 eV the crystal is hyperbolic: ε₁ is negative for one polarisation and positive for another, and in both larger in size than ε₂. The loss matters least at 0.62 eV, where ε is −62 + 38i across c and 18 + 11i along c. Its lower end is set by the positive ε₁, and just beyond it ε is 11 + 11i along c. Its upper end is set by the negative ε₁, and just beyond it ε is −25 + 26i across c."]}, "run_times": {"this_property": ["r²SCAN single point with independent-particle optics (10 atoms, 256 k-points, 128-point k-mesh for the optics, 102 bands, k·p interpolation between the k-points): 67 s on 4 vCPUs (AMD EPYC)."]}}